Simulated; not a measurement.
{"series": "Wet etching of AlF₂(H₂O)–NHAl(OH)₂(H₂O), with 3 further water molecules", "what_changes": "the etchant", "about": "These values are gathered from the members' own records, and the series may have further members that aren't given here. A pair of members is compared in the methods that have both. The methods disagree on it if two put it in opposite orders, each by more than any stated margin, and it's otherwise too close to tell if one is within that margin. Signs are counted likewise. A percentage is null where the mean size is within the margin. Agreement between methods doesn't show that they're right.", "quantities": [{"quantity": "the free-energy barrier at 25 °C, in kJ/mol, as the largest rise from the separate reactants, their complex or an intermediate", "methods_and_checks": ["Each cluster is a free molecule, whose name gives the bond that breaks after a dash, or as atoms 1 and 2 of its SMILES, and one step's rate isn't a film's etch rate. The functionals' values are def2-TZVPD single points by PySCF 2.15.1, in SMD water unless another continuum is named, on B3LYP-D4's structures, which a learned potential proposed, and with B3LYP-D4's vibrations. Any CCSD(T) is Psi4 1.11's DLPNO, with MP2's correction to the basis limit and ωB97M-V's solvation. The separate reactants are the cluster alone, and the etchant with its waters, each at 1 mol/L but for water, which is pure. Every method's barrier is along the path whose top is the lowest found by ωB97M-V, though it may start from a minimum beside that path, and every method's highest free energy is on that same path, which needn't be the lowest by the other methods. These calculations missed their check against measurements. ωB97M-V's barriers are 13 kJ/mol (17%) off on average for molecules in water, and order 49 of 53 clearly different pairs rightly, but its differences are about as far off as the measured ones are large. Against films' etch rates it's 27 kJ/mol (30%) off for Si, Ge and their compounds, and 44 (54%) too low for metals' oxides. It orders only 24 of 35 clear pairs of films rightly, and wrongly makes nitride faster than silica in dilute HF, and Ge slower than Si in H₂O₂.", "A metal starts with at most four neighbours here, fewer than it has in many solids, and so may react far more easily than its film. Its levels include its uptake of water, which is taken to be fast, so they aren't like for like with a nonmetal's. It can take up only the case's own few waters, which it shares with any second metal, so it may still have too few.", {"for": ["OH⁻", "H₃O⁺ (hydrolysis)"], "about": "Water's own path also runs in such a bath, so a barrier above water's doesn't mean that this etchant slows the step."}, {"for": ["HF with H₃O⁺", "HCl"], "about": "The etchant's parts start together, and the cost of bringing them together from a dilute bath is left out."}], "members": [{"member": "water", "note": "Hydrolysis. The cluster's form has NH₂(Al)(Al) and OH(Al) in place of the named form's NH(Al)(Al) and OH₂(Al), since none was found that is clearly lower by ωB97M-V.", "ωB97M-V": 62.0, "PBE0-D3(BJ)": 48.9, "r²SCAN-D4": 56.9, "LC-ωPBE-D3(BJ)": 62.1, "ωB97M-V in C-PCM": 54.7}, {"member": "OH⁻", "note": "Hydrolysis. The cluster's form has NH₂(Al)(Al) and OH(Al) in place of the named form's NH(Al)(Al) and OH₂(Al), since none was found that is clearly lower by ωB97M-V.", "ωB97M-V": 39.6, "PBE0-D3(BJ)": 37.3, "r²SCAN-D4": 39.2, "LC-ωPBE-D3(BJ)": 41.7, "ωB97M-V in C-PCM": 26.7}, {"member": "H₃O⁺ (hydrolysis)", "note": "Hydrolysis. The cluster's form has NH₂(Al)(Al) and OH(Al) in place of the named form's NH(Al)(Al) and OH₂(Al), since none was found that is clearly lower by ωB97M-V.", "ωB97M-V": 62.5, "PBE0-D3(BJ)": 60.5, "r²SCAN-D4": 64.7, "LC-ωPBE-D3(BJ)": 64.8, "ωB97M-V in C-PCM": 52.7}, {"member": "HF", "note": "Binding first. The cluster's form has NH₂(Al)(Al) and OH(Al) in place of the named form's NH(Al)(Al) and OH₂(Al), since none was found that is clearly lower by ωB97M-V.", "ωB97M-V": 46.9, "PBE0-D3(BJ)": 39.2, "r²SCAN-D4": 46.6, "LC-ωPBE-D3(BJ)": 49.2, "ωB97M-V in C-PCM": 39.4}, {"member": "F⁻", "note": "Binding first. The cluster's form has NH₂(Al)(Al) and OH(Al) in place of the named form's NH(Al)(Al) and OH₂(Al), since none was found that is clearly lower by ωB97M-V.", "ωB97M-V": 49.7, "PBE0-D3(BJ)": 40.9, "r²SCAN-D4": 47.8, "LC-ωPBE-D3(BJ)": 51.5, "ωB97M-V in C-PCM": 47.6}, {"member": "HF₂⁻", "note": "Binding first. The cluster's form has NH₂(Al)(Al) and OH(Al) in place of the named form's NH(Al)(Al) and OH₂(Al), since none was found that is clearly lower by ωB97M-V.", "ωB97M-V": 35.4, "PBE0-D3(BJ)": 35.4, "r²SCAN-D4": 34.9, "LC-ωPBE-D3(BJ)": 37.6, "ωB97M-V in C-PCM": 43.6}, {"member": "HF with H₃O⁺", "note": "Binding first. Its zero leaves out the coming together of HF and H₃O⁺ from a dilute bath, whose free energy is +21 kJ/mol by ωB97M-V at 1 mol/L, from three waters round each. The cluster's form has NH₂(Al)(Al) and OH(Al) in place of the named form's NH(Al)(Al) and OH₂(Al), since none was found that is clearly lower by ωB97M-V.", "ωB97M-V": 48.9, "PBE0-D3(BJ)": 50.8, "r²SCAN-D4": 54.5, "LC-ωPBE-D3(BJ)": 53.9, "ωB97M-V in C-PCM": 39.8}, {"member": "H₃PO₄", "note": "Binding first. The cluster's form has NH₂(Al)(Al) and OH(Al) in place of the named form's NH(Al)(Al) and OH₂(Al), since none was found that is clearly lower by ωB97M-V. Its record lists a doubt.", "ωB97M-V": 55.8, "PBE0-D3(BJ)": 53.7, "r²SCAN-D4": 55.6, "LC-ωPBE-D3(BJ)": 58.9, "ωB97M-V in C-PCM": 47.5}, {"member": "HCl", "note": "Binding first. Its zero leaves out the coming together of Cl⁻ and H₃O⁺ from a dilute bath, whose free energy is +22 kJ/mol by ωB97M-V at 1 mol/L, from three waters round each. The cluster's form has NH₂(Al)(Al) and OH(Al) in place of the named form's NH(Al)(Al) and OH₂(Al), since none was found that is clearly lower by ωB97M-V.", "ωB97M-V": 73.4, "PBE0-D3(BJ)": 63.5, "r²SCAN-D4": 69.7, "LC-ωPBE-D3(BJ)": 72.7, "ωB97M-V in C-PCM": 69.1}, {"member": "H₂O₂, keeping its O–O bond", "note": "Binding first. The cluster's form has NH₂(Al)(Al) and OH(Al) in place of the named form's NH(Al)(Al) and OH₂(Al), since none was found that is clearly lower by ωB97M-V.", "ωB97M-V": 64.0, "PBE0-D3(BJ)": 60.1, "r²SCAN-D4": 58.8, "LC-ωPBE-D3(BJ)": 64.6, "ωB97M-V in C-PCM": 62.6}], "agreement": {"margin": 4.0, "all methods": {"on_each_member's_sign": {"agree": 10, "disagree": 0}, "on_each_pair's_order": {"agree": 25, "disagree": 5, "too_close_to_tell": 15}}, "PBE0-D3(BJ) against ωB97M-V": {"on_each_member's_sign": {"agree": 10, "disagree": 0}, "on_each_pair's_order": {"agree": 30, "disagree": 1, "too_close_to_tell": 14}, "mean_difference": -4.79, "mean_absolute_difference_as_percent_of_the_mean_size": 9.6, "mean_absolute_difference_in_changes_between_members_as_percent_of_their_mean_size": 40.3}, "r²SCAN-D4 against ωB97M-V": {"on_each_member's_sign": {"agree": 10, "disagree": 0}, "on_each_pair's_order": {"agree": 35, "disagree": 0, "too_close_to_tell": 10}, "mean_difference": -0.95, "mean_absolute_difference_as_percent_of_the_mean_size": 4.7, "mean_absolute_difference_in_changes_between_members_as_percent_of_their_mean_size": 26.8}, "LC-ωPBE-D3(BJ) against ωB97M-V": {"on_each_member's_sign": {"agree": 10, "disagree": 0}, "on_each_pair's_order": {"agree": 38, "disagree": 0, "too_close_to_tell": 7}, "mean_difference": 1.88, "mean_absolute_difference_as_percent_of_the_mean_size": 3.8, "mean_absolute_difference_in_changes_between_members_as_percent_of_their_mean_size": 13.0}, "ωB97M-V in C-PCM against ωB97M-V": {"on_each_member's_sign": {"agree": 10, "disagree": 0}, "on_each_pair's_order": {"agree": 33, "disagree": 2, "too_close_to_tell": 10}, "mean_difference": -5.45, "mean_absolute_difference_as_percent_of_the_mean_size": 13.2, "mean_absolute_difference_in_changes_between_members_as_percent_of_their_mean_size": 46.5}}}, {"quantity": "the path's highest free energy above the separate reactants at 25 °C, in kJ/mol", "methods_and_checks": ["Each cluster is a free molecule, whose name gives the bond that breaks after a dash, or as atoms 1 and 2 of its SMILES, and one step's rate isn't a film's etch rate. The functionals' values are def2-TZVPD single points by PySCF 2.15.1, in SMD water unless another continuum is named, on B3LYP-D4's structures, which a learned potential proposed, and with B3LYP-D4's vibrations. Any CCSD(T) is Psi4 1.11's DLPNO, with MP2's correction to the basis limit and ωB97M-V's solvation. The separate reactants are the cluster alone, and the etchant with its waters, each at 1 mol/L but for water, which is pure. Every method's barrier is along the path whose top is the lowest found by ωB97M-V, though it may start from a minimum beside that path, and every method's highest free energy is on that same path, which needn't be the lowest by the other methods. These calculations missed their check against measurements. ωB97M-V's barriers are 13 kJ/mol (17%) off on average for molecules in water, and order 49 of 53 clearly different pairs rightly, but its differences are about as far off as the measured ones are large. Against films' etch rates it's 27 kJ/mol (30%) off for Si, Ge and their compounds, and 44 (54%) too low for metals' oxides. It orders only 24 of 35 clear pairs of films rightly, and wrongly makes nitride faster than silica in dilute HF, and Ge slower than Si in H₂O₂.", "A metal starts with at most four neighbours here, fewer than it has in many solids, and so may react far more easily than its film. Its levels include its uptake of water, which is taken to be fast, so they aren't like for like with a nonmetal's. It can take up only the case's own few waters, which it shares with any second metal, so it may still have too few.", {"for": ["OH⁻", "H₃O⁺ (hydrolysis)"], "about": "Water's own path also runs in such a bath, so a barrier above water's doesn't mean that this etchant slows the step."}, {"for": ["HF with H₃O⁺", "HCl"], "about": "The etchant's parts start together, and the cost of bringing them together from a dilute bath is left out."}], "members": [{"member": "water", "ωB97M-V": 39.0, "PBE0-D3(BJ)": 35.2, "r²SCAN-D4": 28.4, "LC-ωPBE-D3(BJ)": 43.3, "ωB97M-V in C-PCM": 24.5}, {"member": "OH⁻", "ωB97M-V": -16.0, "PBE0-D3(BJ)": -11.3, "r²SCAN-D4": -18.9, "LC-ωPBE-D3(BJ)": -4.8, "ωB97M-V in C-PCM": -41.8}, {"member": "H₃O⁺ (hydrolysis)", "ωB97M-V": 25.3, "PBE0-D3(BJ)": 41.2, "r²SCAN-D4": 27.1, "LC-ωPBE-D3(BJ)": 36.8, "ωB97M-V in C-PCM": 11.3}, {"member": "HF", "ωB97M-V": 0.5, "PBE0-D3(BJ)": 12.9, "r²SCAN-D4": -2.6, "LC-ωPBE-D3(BJ)": 10.8, "ωB97M-V in C-PCM": 0.2}, {"member": "F⁻", "ωB97M-V": 16.0, "PBE0-D3(BJ)": 14.8, "r²SCAN-D4": 3.7, "LC-ωPBE-D3(BJ)": 24.1, "ωB97M-V in C-PCM": 2.4}, {"member": "HF₂⁻", "ωB97M-V": 13.5, "PBE0-D3(BJ)": 23.3, "r²SCAN-D4": 1.8, "LC-ωPBE-D3(BJ)": 19.9, "ωB97M-V in C-PCM": -0.6}, {"member": "HF with H₃O⁺", "ωB97M-V": -37.1, "PBE0-D3(BJ)": -12.3, "r²SCAN-D4": -24.4, "LC-ωPBE-D3(BJ)": -20.2, "ωB97M-V in C-PCM": -54.8}, {"member": "H₃PO₄", "ωB97M-V": 3.0, "PBE0-D3(BJ)": 9.0, "r²SCAN-D4": -3.8, "LC-ωPBE-D3(BJ)": 9.4, "ωB97M-V in C-PCM": -10.3}, {"member": "HCl", "ωB97M-V": 28.0, "PBE0-D3(BJ)": 31.6, "r²SCAN-D4": 29.7, "LC-ωPBE-D3(BJ)": 33.8, "ωB97M-V in C-PCM": 13.1}, {"member": "H₂O₂, keeping its O–O bond", "ωB97M-V": 43.1, "PBE0-D3(BJ)": 46.9, "r²SCAN-D4": 29.0, "LC-ωPBE-D3(BJ)": 48.8, "ωB97M-V in C-PCM": 37.3}], "agreement": {"margin": 4.0, "all methods": {"on_each_member's_sign": {"agree": 6, "disagree": 1, "too_close_to_tell": 3}, "on_each_pair's_order": {"agree": 34, "disagree": 2, "too_close_to_tell": 9}}, "PBE0-D3(BJ) against ωB97M-V": {"on_each_member's_sign": {"agree": 8, "disagree": 0, "too_close_to_tell": 2}, "on_each_pair's_order": {"agree": 38, "disagree": 1, "too_close_to_tell": 6}, "mean_difference": 7.6, "mean_absolute_difference_as_percent_of_the_mean_size": 38.8, "mean_absolute_difference_in_changes_between_members_as_percent_of_their_mean_size": 33.5}, "r²SCAN-D4 against ωB97M-V": {"on_each_member's_sign": {"agree": 6, "disagree": 0, "too_close_to_tell": 4}, "on_each_pair's_order": {"agree": 37, "disagree": 0, "too_close_to_tell": 8}, "mean_difference": -4.53, "mean_absolute_difference_as_percent_of_the_mean_size": 35.1, "mean_absolute_difference_in_changes_between_members_as_percent_of_their_mean_size": 33.0}, "LC-ωPBE-D3(BJ) against ωB97M-V": {"on_each_member's_sign": {"agree": 8, "disagree": 0, "too_close_to_tell": 2}, "on_each_pair's_order": {"agree": 42, "disagree": 0, "too_close_to_tell": 3}, "mean_difference": 8.66, "mean_absolute_difference_as_percent_of_the_mean_size": 39.1, "mean_absolute_difference_in_changes_between_members_as_percent_of_their_mean_size": 14.8}, "ωB97M-V in C-PCM against ωB97M-V": {"on_each_member's_sign": {"agree": 6, "disagree": 0, "too_close_to_tell": 4}, "on_each_pair's_order": {"agree": 40, "disagree": 0, "too_close_to_tell": 5}, "mean_difference": -13.4, "mean_absolute_difference_as_percent_of_the_mean_size": 60.5, "mean_absolute_difference_in_changes_between_members_as_percent_of_their_mean_size": 24.6}}}, {"quantity": "the free energy of the whole reaction with the neutral reagent, between separate molecules with no explicit water at 25 °C, in kJ/mol", "methods_and_checks": ["Each cluster is a free molecule, whose name gives the bond that breaks after a dash, or as atoms 1 and 2 of its SMILES, and one step's rate isn't a film's etch rate. The functionals' values are def2-TZVPD single points by PySCF 2.15.1, in SMD water unless another continuum is named, on B3LYP-D4's structures, which a learned potential proposed, and with B3LYP-D4's vibrations. Any CCSD(T) is Psi4 1.11's DLPNO, with MP2's correction to the basis limit and ωB97M-V's solvation. The separate reactants are the cluster alone, and the etchant with its waters, each at 1 mol/L but for water, which is pure.", "Against eight measured equilibria, ωB97M-V's net reactions are 28 kJ/mol (109%) too favourable for the four in which HF replaces a borate's OH, and 6 (47%) off on average for the rest.", {"for": ["HF"], "about": "Against the NBS tables (Wagman et al., J. Phys. Chem. Ref. Data 11, Suppl. 2, 1982), ωB97M-V in SMD hydrates a lone HF 14 kJ/mol (43%) too weakly, and a water 4 kJ/mol (16%) too strongly, which by itself makes the side with HF too high."}], "members": [{"member": "water", "note": "The form of [OH][Al]([OH])(<-[OH2])[NH][Al](<-[OH2])([F])[F] that is used has NH₂(Al)(Al) and OH(Al) in place of the named form's NH(Al)(Al) and OH₂(Al), since none was found that is clearly lower by ωB97M-V. The form of [NH2][Al]([OH])([OH])<-[OH2] that is used has NH₃(Al) and OH(Al) in place of the named form's NH₂(Al) and OH₂(Al), since none was found that is clearly lower by ωB97M-V.", "ωB97M-V": -31.4, "PBE0-D3(BJ)": -23.7, "r²SCAN-D4": -28.4, "LC-ωPBE-D3(BJ)": -26.4, "CCSD(T)": -34.5, "ωB97M-V in C-PCM": -25.2}, {"member": "HF", "note": "The form of [OH][Al]([OH])(<-[OH2])[NH][Al](<-[OH2])([F])[F] that is used has NH₂(Al)(Al) and OH(Al) in place of the named form's NH(Al)(Al) and OH₂(Al), since none was found that is clearly lower by ωB97M-V. The form of [NH2][Al]([OH])([OH])<-[OH2] that is used has NH₃(Al) and OH(Al) in place of the named form's NH₂(Al) and OH₂(Al), since none was found that is clearly lower by ωB97M-V.", "ωB97M-V": -82.9, "PBE0-D3(BJ)": -74.7, "r²SCAN-D4": -81.9, "LC-ωPBE-D3(BJ)": -78.2, "CCSD(T)": -88.2, "ωB97M-V in C-PCM": -73.0}, {"member": "H₃PO₄", "note": "The form of [OH][Al]([OH])(<-[OH2])[NH][Al](<-[OH2])([F])[F] that is used has NH₂(Al)(Al) and OH(Al) in place of the named form's NH(Al)(Al) and OH₂(Al), since none was found that is clearly lower by ωB97M-V. The form of [NH2][Al]([OH])([OH])<-[OH2] that is used has NH₃(Al) and OH(Al) in place of the named form's NH₂(Al) and OH₂(Al), since none was found that is clearly lower by ωB97M-V.", "ωB97M-V": -62.8, "PBE0-D3(BJ)": -58.8, "r²SCAN-D4": -62.2, "LC-ωPBE-D3(BJ)": -60.8, "CCSD(T)": -67.6, "ωB97M-V in C-PCM": -61.5}, {"member": "HCl", "note": "The form of [OH][Al]([OH])(<-[OH2])[NH][Al](<-[OH2])([F])[F] that is used has NH₂(Al)(Al) and OH(Al) in place of the named form's NH(Al)(Al) and OH₂(Al), since none was found that is clearly lower by ωB97M-V. The form of [NH2][Al]([OH])([OH])<-[OH2] that is used has NH₃(Al) and OH(Al) in place of the named form's NH₂(Al) and OH₂(Al), since none was found that is clearly lower by ωB97M-V.", "ωB97M-V": -60.8, "PBE0-D3(BJ)": -57.0, "r²SCAN-D4": -58.2, "LC-ωPBE-D3(BJ)": -57.3, "CCSD(T)": -65.0, "ωB97M-V in C-PCM": -48.9}, {"member": "H₂O₂, keeping its O–O bond", "note": "The form of [OH][Al]([OH])(<-[OH2])[NH][Al](<-[OH2])([F])[F] that is used has NH₂(Al)(Al) and OH(Al) in place of the named form's NH(Al)(Al) and OH₂(Al), since none was found that is clearly lower by ωB97M-V. The form of [NH2][Al]([OH])([OH])<-[OH2] that is used has NH₃(Al) and OH(Al) in place of the named form's NH₂(Al) and OH₂(Al), since none was found that is clearly lower by ωB97M-V.", "ωB97M-V": -11.8, "PBE0-D3(BJ)": -2.8, "r²SCAN-D4": -10.2, "LC-ωPBE-D3(BJ)": -4.9, "CCSD(T)": -16.3, "ωB97M-V in C-PCM": -4.2}], "agreement": {"margin": 4.0, "all methods": {"on_each_member's_sign": {"agree": 4, "disagree": 0, "too_close_to_tell": 1}, "on_each_pair's_order": {"agree": 9, "disagree": 0, "too_close_to_tell": 1}}, "PBE0-D3(BJ) against ωB97M-V": {"on_each_member's_sign": {"agree": 4, "disagree": 0, "too_close_to_tell": 1}, "on_each_pair's_order": {"agree": 9, "disagree": 0, "too_close_to_tell": 1}, "mean_difference": 6.54, "mean_absolute_difference_as_percent_of_the_mean_size": 13.1, "mean_absolute_difference_in_changes_between_members_as_percent_of_their_mean_size": 8.4}, "r²SCAN-D4 against ωB97M-V": {"on_each_member's_sign": {"agree": 5, "disagree": 0}, "on_each_pair's_order": {"agree": 9, "disagree": 0, "too_close_to_tell": 1}, "mean_difference": 1.76, "mean_absolute_difference_as_percent_of_the_mean_size": 3.5, "mean_absolute_difference_in_changes_between_members_as_percent_of_their_mean_size": 3.7}, "LC-ωPBE-D3(BJ) against ωB97M-V": {"on_each_member's_sign": {"agree": 5, "disagree": 0}, "on_each_pair's_order": {"agree": 9, "disagree": 0, "too_close_to_tell": 1}, "mean_difference": 4.42, "mean_absolute_difference_as_percent_of_the_mean_size": 8.9, "mean_absolute_difference_in_changes_between_members_as_percent_of_their_mean_size": 6.5}, "CCSD(T) against ωB97M-V": {"on_each_member's_sign": {"agree": 5, "disagree": 0}, "on_each_pair's_order": {"agree": 9, "disagree": 0, "too_close_to_tell": 1}, "mean_difference": -4.38, "mean_absolute_difference_as_percent_of_the_mean_size": 8.8, "mean_absolute_difference_in_changes_between_members_as_percent_of_their_mean_size": 2.9}, "ωB97M-V in C-PCM against ωB97M-V": {"on_each_member's_sign": {"agree": 5, "disagree": 0}, "on_each_pair's_order": {"agree": 9, "disagree": 0, "too_close_to_tell": 1}, "mean_difference": 7.38, "mean_absolute_difference_as_percent_of_the_mean_size": 14.8, "mean_absolute_difference_in_changes_between_members_as_percent_of_their_mean_size": 14.3}}}]}